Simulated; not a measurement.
{"series": "Ions by the loss of O from CoOIₙ, in the gas", "what_changes": "the number of I ligands, n", "about": "These values are gathered from the members' own records, and the series may have further members that aren't given here. A pair of members is compared in the methods that have both. The methods disagree on it if two put it in opposite orders, each by more than any stated margin, and it's otherwise too close to tell if one is within that margin. Signs are counted likewise. A percentage is null where the mean size is within the margin. Agreement between methods doesn't show that they're right.", "quantities": [{"quantity": "the threshold at 0 K of dissociative attachment, with the electron on what is lost, in eV", "methods_and_checks": ["A threshold is the least energy that an electron has to bring for the parts at rest, with no barrier or resonance calculated, and a negative one means that the step gives out energy. Single points in PySCF, in a triple-zeta basis with diffuse functions (quadruple zeta for CCSD(T)), on ωB97X-D3(BJ) structures, with a shared spin–orbit shift and, unless the value is vertical, zero-point energy. A member may never have been made. Each ion has the lowest form that any start reached. Other isomers weren't searched for, and may lie lower. Thresholds of attachment aren't checked against measurements."], "members": [{"member": "e⁻ + CoO → Co + O⁻", "note": "ωB97M-V is 0.51 eV from CCSD(T) for this value, so the main value is unsure. In the reference determinant of B2GP-PLYP-D3(BJ), CoO is a mixture of spins (⟨S²⟩ is 4.24, against 3.75 for a pure quartet), which makes B2GP-PLYP-D3(BJ) less sure.", "ωB97M-V": 2.59, "PBE0-D3(BJ)": 2.53, "r²SCAN-D4": 3.01, "B2GP-PLYP-D3(BJ)": 1.98, "CCSD(T)": 3.1}, {"member": "e⁻ + CoOI → CoI + O⁻", "note": "ωB97M-V is 0.71 eV from CCSD(T) for this value, so the main value is unsure.", "ωB97M-V": 2.3, "PBE0-D3(BJ)": 2.68, "r²SCAN-D4": 3.24, "B2GP-PLYP-D3(BJ)": 2.67, "CCSD(T)": 3.01}, {"member": "e⁻ + CoOI2 → CoI2 + O⁻", "note": "The methods disagree on the spin of CoOI2: the quartet is lower in PBE0-D3(BJ) and r²SCAN-D4, by up to 0.56 eV. The relaxed CoOI2 is taken as the sextet in every method. ωB97M-V is 0.41 eV from CCSD(T) for this value, so the main value is unsure. Its own record has more doubts.", "ωB97M-V": 0.15, "PBE0-D3(BJ)": 0.51, "r²SCAN-D4": 1.03, "B2GP-PLYP-D3(BJ)": 0.76, "CCSD(T)": 0.56}], "agreement": {"margin": 0.05, "all methods": {"on_each_member's_sign": {"agree": 3, "disagree": 0}, "on_each_pair's_order": {"agree": 2, "disagree": 1}}, "PBE0-D3(BJ) against ωB97M-V": {"on_each_member's_sign": {"agree": 3, "disagree": 0}, "on_each_pair's_order": {"agree": 2, "disagree": 1}, "mean_difference": 0.227, "mean_absolute_difference_as_percent_of_the_mean_size": 15.9, "mean_absolute_difference_in_changes_between_members_as_percent_of_their_mean_size": 18.0}, "r²SCAN-D4 against ωB97M-V": {"on_each_member's_sign": {"agree": 3, "disagree": 0}, "on_each_pair's_order": {"agree": 2, "disagree": 1}, "mean_difference": 0.747, "mean_absolute_difference_as_percent_of_the_mean_size": 44.4, "mean_absolute_difference_in_changes_between_members_as_percent_of_their_mean_size": 21.3}, "B2GP-PLYP-D3(BJ) against ωB97M-V": {"on_each_member's_sign": {"agree": 3, "disagree": 0}, "on_each_pair's_order": {"agree": 2, "disagree": 1}, "mean_difference": 0.123, "mean_absolute_difference_as_percent_of_the_mean_size": 31.5, "mean_absolute_difference_in_changes_between_members_as_percent_of_their_mean_size": 50.0}, "CCSD(T) against ωB97M-V": {"on_each_member's_sign": {"agree": 3, "disagree": 0}, "on_each_pair's_order": {"agree": 3, "disagree": 0}, "mean_difference": 0.543, "mean_absolute_difference_as_percent_of_the_mean_size": 32.3, "mean_absolute_difference_in_changes_between_members_as_percent_of_their_mean_size": 12.3}}}, {"quantity": "the threshold at 0 K of dissociative ionisation, in eV", "methods_and_checks": ["A threshold is the least energy that an electron has to bring for the parts at rest, with no barrier or resonance calculated, and a negative one means that the step gives out energy. Single points in PySCF, in a triple-zeta basis with diffuse functions (quadruple zeta for CCSD(T)), on ωB97X-D3(BJ) structures, with a shared spin–orbit shift and, unless the value is vertical, zero-point energy. A member may never have been made. Each ion has the lowest form that any start reached. Other isomers weren't searched for, and may lie lower. The check that follows covers only the members that are marked as within it. On 16 measured thresholds of dissociative ionisation (of halomethanes, three hydrides and three carbonyls), ωB97M-V is off by a mean of 0.25 eV (2.1%), which passes the limit of 3% that was set beforehand, as do its trends."], "members": [{"member": "e⁻ + CoO → Co⁺ + O + 2 e⁻", "note": "ωB97M-V is 0.58 eV from CCSD(T) for this value, so the main value is unsure. CCSD(T) is unsure, since its triples move it by 0.93 eV for this value. Its own record has more doubts.", "ωB97M-V": 11.31, "PBE0-D3(BJ)": 11.52, "r²SCAN-D4": 12.48, "B2GP-PLYP-D3(BJ)": 10.78, "CCSD(T)": 11.89}, {"member": "e⁻ + CoOI → CoI⁺ + O + 2 e⁻", "note": "ωB97M-V is 0.51 eV from CCSD(T) for this value, so the main value is unsure. CCSD(T) is unsure, since its triples move it by 0.69 eV for this value. Its own record has more doubts.", "ωB97M-V": 12.15, "PBE0-D3(BJ)": 12.17, "r²SCAN-D4": 12.83, "B2GP-PLYP-D3(BJ)": 12.67, "CCSD(T)": 12.66}, {"member": "e⁻ + CoOI2 → CoI2⁺ + O + 2 e⁻", "note": "The methods disagree on the spin of CoOI2: the quartet is lower in PBE0-D3(BJ) and r²SCAN-D4, by up to 0.56 eV. The relaxed CoOI2 is taken as the sextet in every method. The methods disagree on the spin of CoI2⁺: the triplet is lower in ωB97M-V, by up to 0.15 eV. The relaxed CoI2⁺ is taken as the quintet in every method. Its own record has more doubts.", "ωB97M-V": 11.31, "PBE0-D3(BJ)": 11.13, "r²SCAN-D4": 11.34, "B2GP-PLYP-D3(BJ)": 11.13, "CCSD(T)": 11.4}], "agreement": {"margin": 0.05, "all methods": {"on_each_member's_sign": {"agree": 3, "disagree": 0}, "on_each_pair's_order": {"agree": 2, "disagree": 1}}, "PBE0-D3(BJ) against ωB97M-V": {"on_each_member's_sign": {"agree": 3, "disagree": 0}, "on_each_pair's_order": {"agree": 2, "disagree": 0, "too_close_to_tell": 1}, "mean_difference": 0.0167, "mean_absolute_difference_as_percent_of_the_mean_size": 1.2, "mean_absolute_difference_in_changes_between_members_as_percent_of_their_mean_size": 46.4}, "r²SCAN-D4 against ωB97M-V": {"on_each_member's_sign": {"agree": 3, "disagree": 0}, "on_each_pair's_order": {"agree": 2, "disagree": 0, "too_close_to_tell": 1}, "mean_difference": 0.627, "mean_absolute_difference_as_percent_of_the_mean_size": 5.4, "mean_absolute_difference_in_changes_between_members_as_percent_of_their_mean_size": 135.7}, "B2GP-PLYP-D3(BJ) against ωB97M-V": {"on_each_member's_sign": {"agree": 3, "disagree": 0}, "on_each_pair's_order": {"agree": 2, "disagree": 0, "too_close_to_tell": 1}, "mean_difference": -0.0633, "mean_absolute_difference_as_percent_of_the_mean_size": 3.5, "mean_absolute_difference_in_changes_between_members_as_percent_of_their_mean_size": 125.0}, "CCSD(T) against ωB97M-V": {"on_each_member's_sign": {"agree": 3, "disagree": 0}, "on_each_pair's_order": {"agree": 2, "disagree": 0, "too_close_to_tell": 1}, "mean_difference": 0.393, "mean_absolute_difference_as_percent_of_the_mean_size": 3.4, "mean_absolute_difference_in_changes_between_members_as_percent_of_their_mean_size": 58.3}}}, {"quantity": "the threshold at 0 K of dissociative attachment, with the electron on what remains, in eV", "methods_and_checks": ["A threshold is the least energy that an electron has to bring for the parts at rest, with no barrier or resonance calculated, and a negative one means that the step gives out energy. Single points in PySCF, in a triple-zeta basis with diffuse functions (quadruple zeta for CCSD(T)), on ωB97X-D3(BJ) structures, with a shared spin–orbit shift and, unless the value is vertical, zero-point energy. A member may never have been made. Each ion has the lowest form that any start reached. Other isomers weren't searched for, and may lie lower. Thresholds of attachment aren't checked against measurements."], "members": [{"member": "e⁻ + CoO → Co⁻ + O", "note": "ωB97M-V is 0.36 eV from CCSD(T) for this value, so the main value is unsure. In the reference determinant of B2GP-PLYP-D3(BJ), CoO is a mixture of spins (⟨S²⟩ is 4.24, against 3.75 for a pure quartet), which makes B2GP-PLYP-D3(BJ) less sure.", "ωB97M-V": 3.06, "PBE0-D3(BJ)": 3.03, "r²SCAN-D4": 3.59, "B2GP-PLYP-D3(BJ)": 2.49, "CCSD(T)": 3.43}, {"member": "e⁻ + CoOI → CoI⁻ + O", "note": "The methods disagree on the spin of CoI⁻: the doublet is lower in B2GP-PLYP-D3(BJ), by up to 0.13 eV. The relaxed CoI⁻ is taken as the quartet in every method. ωB97M-V is 0.53 eV from CCSD(T) for this value, so the main value is unsure.", "ωB97M-V": 2.32, "PBE0-D3(BJ)": 2.5, "r²SCAN-D4": 3.04, "B2GP-PLYP-D3(BJ)": 3.06, "CCSD(T)": 2.86}, {"member": "e⁻ + CoOI2 → CoI2⁻ + O", "note": "The methods disagree on the spin of CoOI2: the quartet is lower in PBE0-D3(BJ) and r²SCAN-D4, by up to 0.56 eV. The relaxed CoOI2 is taken as the sextet in every method. ωB97M-V is 0.44 eV from CCSD(T) for this value, so the main value is unsure. Its own record has more doubts.", "ωB97M-V": -1.3, "PBE0-D3(BJ)": -0.86, "r²SCAN-D4": -0.24, "B2GP-PLYP-D3(BJ)": -1.01, "CCSD(T)": -0.85}], "agreement": {"margin": 0.05, "all methods": {"on_each_member's_sign": {"agree": 3, "disagree": 0}, "on_each_pair's_order": {"agree": 2, "disagree": 1}}, "PBE0-D3(BJ) against ωB97M-V": {"on_each_member's_sign": {"agree": 3, "disagree": 0}, "on_each_pair's_order": {"agree": 3, "disagree": 0}, "mean_difference": 0.197, "mean_absolute_difference_as_percent_of_the_mean_size": 9.7, "mean_absolute_difference_in_changes_between_members_as_percent_of_their_mean_size": 10.8}, "r²SCAN-D4 against ωB97M-V": {"on_each_member's_sign": {"agree": 3, "disagree": 0}, "on_each_pair's_order": {"agree": 3, "disagree": 0}, "mean_difference": 0.77, "mean_absolute_difference_as_percent_of_the_mean_size": 34.6, "mean_absolute_difference_in_changes_between_members_as_percent_of_their_mean_size": 12.2}, "B2GP-PLYP-D3(BJ) against ωB97M-V": {"on_each_member's_sign": {"agree": 3, "disagree": 0}, "on_each_pair's_order": {"agree": 2, "disagree": 1}, "mean_difference": 0.153, "mean_absolute_difference_as_percent_of_the_mean_size": 24.0, "mean_absolute_difference_in_changes_between_members_as_percent_of_their_mean_size": 30.0}, "CCSD(T) against ωB97M-V": {"on_each_member's_sign": {"agree": 3, "disagree": 0}, "on_each_pair's_order": {"agree": 3, "disagree": 0}, "mean_difference": 0.453, "mean_absolute_difference_as_percent_of_the_mean_size": 20.4, "mean_absolute_difference_in_changes_between_members_as_percent_of_their_mean_size": 3.9}}}]}